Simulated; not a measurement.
{"material": "amorphous SiO₂/largely crystalline HfO₂ with an oxide layer of 75% Pb and 25% Sr", "family": "dipole layers between amorphous silica and largely crystalline hafnia", "design": {"dopant": "Pb", "codopant": "Sr", "share": 25}, "added_cations_1e14_per_cm2": {"Pb": 5.44, "Sr": 1.81}, "method": "Learned potentials made this structure. NEP89 quenched the two films, and PET-MAD relaxed them, and then, with every mass set to 25 u, melted the middle of the stack at 5000 K, held it at 3200 K for 4.5 ps, cooled it to 1400 K in 9 ps and then to 100 K, and relaxed it. r²SCAN at 500 eV (PAW, Γ point, dipole correction) then relaxed it for up to 12 steps, towards 0.12 eV/Å. Atoms tagged 0 stayed where the potentials put them, and those tagged 2 moved as one body. The undoped stacks' and crystalline oxides' values were calculated beforehand in the DFT code, with the same PAW files. A threshold shift is the vacuum step of a blank, which is the same stack with a layer of HfO₂, less this stack's.", "check_against_measurements": "This method missed its check: for six elements, differences between mean shifts were 0.32 V off, where 0.25 was allowed and predicting no change gives 0.44. That supports a large change's direction, and not its size. The other quantities are unchecked. No measured shift was compared for Pb. Measured with Sr alone, in other stacks: the most negative of five caps of unknown dose (Kirsch et al., Applied Physics Letters, 2008), whose shifts were 0.25 to 0.6 V in size (Sivasubramani et al., VLSI Symposium 2007).", "limits": "There is no silicon channel, gate metal or fixed charge, and the layer was put at the interface by hand. The potentials have no explicit long-range electrostatics. PET-MAD's energies favour large dipoles more than r²SCAN's do, so it probably exaggerates differences between layers. The slab's free faces can set its gap. The melt's height is fixed by an assumed volume for each oxide, which the added thickness mostly repeats.", "note": "This is one small glass. Its step scatters from glass to glass by 0.6 to 1.2 V, depending on the layer, so only the mean of many is a prediction. A state's shares are as the DFT code divides it among the atoms, and another division would give other shares.", "zero_of_the_shifts": "The blank only adds HfO₂ to HfO₂, which should shift nothing, yet its vacuum step lies 0.26 ± 0.05 V from that of the stack with no layer, for an unknown cause. So the zero of these shifts is unsure by about that much, and those from the blank were mostly more negative than the measured ones.", "threshold_shift_of_all_cells_V": {"mean": -1.01, "standard_error": 0.082, "cells": 128, "mean_from_the_stack_with_no_layer": -0.745}, "r2SCAN": {"vacuum_step_hafnia_less_silica_eV": -0.982, "slab_gap_eV": 4.098, "highest_filled_state_shares": {"O": 0.78, "Si": 0.01, "Hf": 0.03, "Pb": 0.18, "Sr": 0.0}, "lowest_empty_state_shares": {"O": 0.41, "Si": 0.0, "Hf": 0.35, "Pb": 0.23, "Sr": 0.01}, "threshold_shift_V": -0.479, "largest_force_left_eV_per_angstrom": 0.048, "dopants": {"Pb": {"effective_coordination_number": 3.71, "oxygen_bond_angstrom": 2.383, "share_of_its_oxygens_on_Si": 0.33, "share_of_its_oxygens_on_Hf": 0.72}, "Sr": {"effective_coordination_number": 5.87, "oxygen_bond_angstrom": 2.561, "share_of_its_oxygens_on_Si": 0.15, "share_of_its_oxygens_on_Hf": 1.0}}, "Si_O_Si_bridges": 44, "oxygens_on_one_Si": 8, "O_O_bonds": 0}, "structure_from_the_learned_potentials": {"cell_angstrom": [10.5, 10.5, 29.0], "elements": "O Si O O O O O O O O O O O Si Si Si O O Si Si O O O O Si Si O Si Si O Si O Si O O O O Si O Si Si O O O Si O O O O O Si O O O O O O O Si O Si O Si O O Si Si Si Si O O O Hf O O Hf Hf O O O O O O O O O O O O Hf O O O Hf O Hf O O O O O O Hf O Hf O O Hf Hf Hf O O Hf O O O Hf Hf O O O O Hf O Hf Hf O Hf O Hf O Hf O O Hf Hf O O O Hf O O O Hf O O Pb O O Pb Pb O O Pb Pb O O Pb Sr Sr", "tags": "0110011100010000110011011111000110010011100000101001011000011110001100111112112222211121222111121121222111221121222211221121212211222112221112121111111111111111", "positions_angstrom": [[9.02, 7.674, 5.92], [6.921, 7.854, 13.839], [3.214, 6.772, 10.575], [6.569, 7.898, 8.53], [5.704, 0.952, 7.571], [1.431, 9.502, 12.802], [5.145, 5.689, 18.73], [2.639, 1.884, 9.302], [7.184, 9.766, 5.982], [5.627, 4.313, 5.354], [6.888, 3.154, 7.238], [1.311, 3.426, 11.108], [9.786, 10.264, 5.879], [10.114, 6.482, 6.258], [3.222, 9.884, 6.2], [6.782, 3.162, 5.61], [8.175, 8.333, 14.785], [2.391, 7.083, 13.23], [4.653, 4.762, 6.619], [9.652, 3.538, 5.894], [5.915, 6.269, 10.352], [0.827, 6.008, 10.464], [3.261, 10.345, 7.752], [5.862, 2.734, 9.615], [6.076, 5.839, 11.902], [2.173, 6.114, 9.553], [2.012, 10.03, 10.18], [1.757, 8.393, 14.012], [9.175, 4.836, 8.516], [6.327, 1.685, 5.12], [5.993, 0.391, 6.047], [7.057, 10.115, 10.098], [2.563, 10.057, 11.738], [0.166, 2.249, 5.753], [3.303, 5.57, 6.195], [10.097, 4.65, 12.574], [5.41, 5.811, 7.585], [2.508, 6.942, 6.612], [3.751, 8.894, 11.903], [5.452, 2.958, 11.175], [7.698, 8.864, 9.205], [2.224, 7.022, 8.204], [3.272, 8.268, 6.119], [9.987, 6.098, 7.85], [8.67, 9.215, 6.41], [1.891, 0.118, 5.578], [8.4, 8.255, 10.587], [4.352, 3.371, 7.456], [5.996, 1.744, 12.072], [10.084, 5.055, 5.447], [0.534, 0.724, 6.282], [9.602, 4.237, 9.951], [1.067, 7.062, 5.9], [3.152, 0.941, 12.248], [6.266, 4.232, 11.857], [8.748, 9.251, 8.032], [8.274, 3.358, 5.038], [9.363, 3.619, 7.477], [5.638, 2.512, 8.044], [3.893, 3.384, 11.15], [7.748, 9.507, 11.496], [4.722, 6.379, 12.622], [0.178, 4.643, 11.107], [4.597, 10.316, 5.48], [0.81, 0.624, 7.911], [6.348, 6.304, 8.785], [2.615, 3.251, 10.146], [3.508, 7.289, 12.059], [2.168, 0.381, 8.801], [7.698, 5.417, 8.78], [7.178, 6.454, 12.967], [2.594, 4.579, 9.181], [1.915, 8.021, 19.606], [5.835, 7.868, 15.038], [7.203, 8.744, 20.344], [1.966, 0.801, 23.529], [1.818, 1.305, 19.997], [0.017, 3.581, 20.362], [3.715, 7.2, 23.961], [3.715, 10.007, 23.902], [7.214, 10.009, 23.909], [7.216, 1.95, 23.96], [3.715, 4.758, 23.907], [2.285, 10.106, 19.138], [7.313, 3.304, 20.211], [7.191, 4.442, 16.58], [8.955, 4.804, 21.953], [5.766, 8.272, 17.901], [8.964, 7.525, 22.145], [8.964, 0.803, 23.532], [5.464, 10.052, 21.948], [3.485, 2.557, 20.228], [7.539, 6.185, 19.687], [5.781, 7.388, 19.682], [0.402, 3.636, 15.336], [1.965, 6.052, 23.534], [2.451, 1.925, 15.497], [8.644, 8.952, 17.851], [8.954, 10.053, 21.947], [0.147, 8.739, 20.33], [7.213, 4.76, 23.915], [5.464, 4.804, 21.952], [5.466, 0.802, 23.533], [9.146, 2.136, 17.28], [6.794, 4.507, 18.542], [3.837, 8.016, 20.3], [3.715, 1.948, 23.959], [0.216, 3.388, 22.433], [0.606, 2.094, 16.628], [4.112, 2.459, 16.664], [1.963, 4.8, 21.951], [7.078, 0.337, 16.118], [3.717, 8.638, 22.43], [1.966, 2.273, 22.142], [5.465, 7.525, 22.148], [1.962, 10.048, 21.946], [7.245, 2.425, 16.094], [9.516, 5.486, 20.024], [0.213, 10.007, 23.899], [0.216, 7.2, 23.959], [5.835, 2.704, 17.885], [3.418, 4.327, 16.801], [0.216, 8.637, 22.429], [0.359, 8.082, 14.686], [7.215, 3.393, 22.436], [8.915, 9.707, 19.68], [7.217, 7.201, 23.962], [3.716, 3.389, 22.433], [10.35, 0.914, 19.848], [2.546, 9.814, 16.951], [0.217, 1.948, 23.958], [8.964, 6.054, 23.536], [5.468, 2.275, 22.147], [8.956, 4.391, 18.528], [7.148, 8.975, 16.584], [5.466, 6.053, 23.537], [8.965, 2.277, 22.145], [0.214, 4.758, 23.904], [0.775, 0.103, 16.626], [9.029, 2.415, 19.364], [5.369, 2.416, 15.169], [1.965, 7.522, 22.144], [2.488, 7.922, 17.71], [7.215, 8.642, 22.433], [6.672, 8.935, 12.615], [0.74, 6.331, 19.545], [2.176, 3.627, 14.043], [1.656, 2.414, 18.271], [8.729, 10.482, 12.29], [2.747, 4.538, 19.082], [4.896, 0.498, 13.665], [4.044, 0.537, 17.344], [8.222, 2.819, 14.41], [9.178, 5.0, 14.722], [8.362, 2.326, 12.226], [2.853, 8.972, 15.088], [7.812, 0.813, 19.405], [9.749, 9.982, 14.516], [4.267, 6.627, 16.449], [5.486, 1.049, 19.739]]}, "structure_after_r2SCAN": {"cell_angstrom": [10.5, 10.5, 29.0], "elements": "O Si O O O O O O O O O O O Si Si Si O O Si Si O O O O Si Si O Si Si O Si O Si O O O O Si O Si Si O O O Si O O O O O Si O O O O O O O Si O Si O Si O O Si Si Si Si O O O Hf O O Hf Hf O O O O O O O O O O O O Hf O O O Hf O Hf O O O O O O Hf O Hf O O Hf Hf Hf O O Hf O O O Hf Hf O O O O Hf O Hf Hf O Hf O Hf O Hf O O Hf Hf O O O Hf O O O Hf O O Pb O O Pb Pb O O Pb Pb O O Pb Sr Sr", "tags": "0110011100010000110011011111000110010011100000101001011000011110001100111112112222211121222111121121222111221121222211221121212211222112221112121111111111111111", "positions_angstrom": [[9.02, 7.674, 5.92], [6.822, 7.831, 13.683], [3.228, 6.656, 10.535], [6.569, 7.898, 8.53], [5.704, 0.952, 7.571], [1.327, 9.389, 12.628], [4.814, 5.704, 18.326], [2.621, 1.864, 9.326], [7.184, 9.766, 5.982], [5.627, 4.313, 5.354], [6.888, 3.154, 7.238], [1.278, 3.448, 11.11], [9.786, 10.264, 5.879], [10.114, 6.482, 6.258], [3.222, 9.884, 6.2], [6.782, 3.162, 5.61], [8.034, 8.266, 14.679], [2.315, 6.978, 13.145], [4.653, 4.762, 6.619], [9.652, 3.538, 5.894], [5.868, 6.234, 10.326], [0.801, 6.023, 10.426], [3.261, 10.345, 7.752], [5.855, 2.74, 9.605], [6.019, 5.769, 11.856], [2.146, 6.073, 9.517], [1.976, 9.941, 10.096], [1.626, 8.309, 13.846], [9.175, 4.836, 8.516], [6.327, 1.685, 5.12], [5.993, 0.391, 6.047], [7.045, 10.128, 10.031], [2.512, 9.96, 11.644], [0.166, 2.249, 5.753], [3.303, 5.57, 6.195], [10.05, 4.723, 12.546], [5.41, 5.811, 7.585], [2.508, 6.942, 6.612], [3.696, 8.794, 11.844], [5.411, 2.908, 11.16], [7.692, 8.865, 9.181], [2.224, 7.022, 8.204], [3.272, 8.268, 6.119], [9.987, 6.098, 7.85], [8.67, 9.215, 6.41], [1.891, 0.118, 5.578], [8.398, 8.264, 10.553], [4.352, 3.371, 7.456], [5.976, 1.667, 11.991], [10.084, 5.055, 5.447], [0.534, 0.724, 6.282], [9.596, 4.228, 9.94], [1.067, 7.062, 5.9], [3.102, 0.842, 12.126], [6.232, 4.175, 11.837], [8.748, 9.251, 8.032], [8.274, 3.358, 5.038], [9.363, 3.619, 7.477], [5.638, 2.512, 8.044], [3.863, 3.363, 11.136], [7.726, 9.522, 11.423], [4.669, 6.285, 12.602], [0.155, 4.67, 11.094], [4.597, 10.316, 5.48], [0.81, 0.624, 7.911], [6.348, 6.304, 8.785], [2.573, 3.238, 10.152], [3.469, 7.195, 12.011], [2.168, 0.381, 8.801], [7.698, 5.417, 8.78], [7.137, 6.436, 12.85], [2.531, 4.532, 9.139], [1.581, 7.983, 19.254], [5.656, 7.878, 14.793], [6.873, 8.737, 19.967], [1.626, 0.783, 23.143], [1.506, 1.268, 19.686], [-0.313, 3.601, 19.988], [3.375, 7.181, 23.575], [3.375, 9.988, 23.516], [6.874, 9.99, 23.523], [6.877, 1.932, 23.574], [3.375, 4.739, 23.521], [2.005, 10.077, 18.826], [6.994, 3.304, 19.844], [6.906, 4.436, 16.216], [8.615, 4.786, 21.567], [5.426, 8.318, 17.585], [8.624, 7.507, 21.76], [8.624, 0.785, 23.146], [5.124, 10.034, 21.562], [3.159, 2.557, 19.875], [7.193, 6.177, 19.337], [5.438, 7.373, 19.331], [0.223, 3.805, 15.3], [1.626, 6.033, 23.148], [2.176, 1.927, 15.222], [8.39, 8.922, 17.529], [8.614, 10.034, 21.562], [-0.187, 8.712, 19.952], [6.873, 4.741, 23.529], [5.124, 4.785, 21.566], [5.126, 0.784, 23.147], [8.874, 2.103, 16.952], [6.466, 4.517, 18.174], [3.496, 7.971, 19.941], [3.375, 1.929, 23.573], [-0.124, 3.37, 22.048], [0.353, 2.093, 16.318], [3.884, 2.456, 16.311], [1.623, 4.781, 21.565], [6.814, 0.35, 15.811], [3.377, 8.619, 22.045], [1.626, 2.255, 21.756], [5.125, 7.506, 21.762], [1.623, 10.03, 21.56], [7.045, 2.43, 15.751], [9.174, 5.481, 19.644], [-0.127, 9.989, 23.513], [-0.124, 7.181, 23.573], [5.539, 2.729, 17.55], [3.127, 4.332, 16.314], [-0.124, 8.618, 22.044], [0.238, 7.966, 14.52], [6.875, 3.375, 22.05], [8.591, 9.709, 19.343], [6.877, 7.183, 23.576], [3.376, 3.37, 22.047], [10.044, 0.914, 19.53], [2.33, 9.812, 16.711], [-0.123, 1.93, 23.572], [8.624, 6.036, 23.151], [5.128, 2.257, 21.762], [8.621, 4.386, 18.154], [6.856, 9.001, 16.329], [5.126, 6.034, 23.152], [8.625, 2.258, 21.76], [-0.126, 4.74, 23.519], [0.565, 0.072, 16.365], [8.712, 2.41, 19.01], [5.151, 2.403, 14.836], [1.625, 7.504, 21.758], [2.182, 7.892, 17.383], [6.875, 8.624, 22.048], [6.619, 8.933, 12.486], [0.42, 6.287, 19.154], [2.036, 3.915, 14.054], [1.318, 2.426, 17.98], [8.694, 10.503, 12.208], [2.342, 4.521, 18.71], [4.82, 0.394, 13.528], [3.807, 0.574, 17.076], [8.148, 2.792, 14.176], [9.003, 5.087, 14.619], [8.35, 2.298, 12.022], [2.725, 8.928, 14.888], [7.499, 0.808, 19.016], [9.627, 9.887, 14.437], [3.969, 6.668, 16.088], [5.176, 1.049, 19.37]]}, "run_times": ["melt and quench of 2 cells with the learned potential PET-MAD, 64 runs (160 atoms): 2,044 to 4,398 s each on 4 vCPUs (AMD EPYC, Intel Xeon).", "r²SCAN relaxation, 128 runs (160 atoms): 132 to 1,260 s each on 16 vCPUs (AMD EPYC, Intel Xeon).", "HSE06 single point, 4 runs (160 atoms): 402 to 963 s each on 16 vCPUs (AMD EPYC, Intel Xeon)."]}